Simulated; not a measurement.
{"formula": "ZrNiSiP", "space_group": "P4/nmm", "property": "orbital make-up of the electronic states", "method": {"name": "r²SCAN, with Löwdin's projections of the states", "program": "our DFT code", "known_error": "In our tests on 61 crystals, our DFT code and VASP agreed within 0.05 eV on a centre and 1 point on a share nine times in ten, but another choice of orbitals often changes a share by 10 to 60% of itself, and typically moves a centre by 0.1 eV, or by 0.3 for an early metal's d and 0.7 for a metal's p."}, "notes": ["Our DFT code projects the states on free atoms' orbitals, made orthogonal by Löwdin's method, and our own script averages over energy, so counts and shares are approximate.", "A shell's centre is the mean energy of the middle 80% of its filled states, over all its element's atoms, and its marks are the means around their 10% and 90% points. Its count includes its share of the bonds, so a formally empty shell has one too.", "Energies are from the Fermi level, and states are counted down to −12 eV, or −17 for Zr 4d, Si 3p and P 3p. A shell may have gaps between its marks, so its centre is a mean and needn't be a level. Weight in a distant band can pull a mark far out, and the centre too.", "Densities of states are of both spins, and are converged to about 5%, except beside narrow peaks and in dips. Those at the Fermi level are averaged over about 0.1 eV, so beside a steep edge they take in its tail.", "The rest of the states lies in shells that aren't named, such as most elements' outer s, or in no orbital, as between the atoms. Most metals' empty p shells aren't projected on, so their neighbours' counts and shares take in part of that weight."], "caution": "The crystal's structure or ground state is in some doubt; see the notes after the results.", "values": {"filled_shells": {"Zr 4d": {"electrons_per_atom": 3.3, "centre_eV": -2.76, "lower_mark_eV": -7.7, "upper_mark_eV": -0.5}, "Ni 3d": {"electrons_per_atom": 8.8, "centre_eV": -2.49, "lower_mark_eV": -4.8, "upper_mark_eV": -0.8}, "Si 3p": {"electrons_per_atom": 2.8, "centre_eV": -3.55, "lower_mark_eV": null, "upper_mark_eV": -1.1}, "P 3p": {"electrons_per_atom": 3.8, "centre_eV": -4.65, "lower_mark_eV": -6.6, "upper_mark_eV": -1.4}}, "states_at_the_fermi_level_per_eV_per_atom": 0.67, "mean_states_per_eV_per_atom_in_ranges_from_the_fermi_level": {"−1.5 to 0 eV": 0.66, "−0.3 to 0 eV": 0.54, "0 to 0.3 eV": 0.43, "0 to 1.5 eV": 0.27}, "shares_at_the_fermi_level_percent": {"Ni 3d": 56, "Zr 4d": 20, "P 3p": 15, "Si 3p": 6, "the rest": 4}, "states_at_the_fermi_level_per_eV_per_atom_of_its_element": {"Zr 4d": 0.54, "Ni 3d": 1.5, "Si 3p": 0.15, "P 3p": 0.4}}, "structure": {"origin_choice": 2, "cell": {"a": 3.577, "c": 9.2}, "sites": [["Zr", "2c", 0.25, 0.25, 0.2628], ["Ni", "2a", 0.75, 0.25, 0], ["Si", "2b", 0.75, 0.25, 0.5], ["P", "2c", 0.25, 0.25, 0.8474]], "relaxed_in": "r²SCAN", "starting_structure": "a calculated one from the Alexandria database"}, "ground_state": {"method": "r²SCAN", "program": "our DFT code", "energy_above_hull_meV_per_atom": 103, "magnetic_order": "ferromagnetic", "kind_of_order_is_decided_in_this_method": false}, "notes_on_the_results": {"notes": ["Part of Si 3p lies far down, among the s bands, which pull its lower mark down to −8.6 eV, so that isn't given as a value.", "Within 1.5 eV of the Fermi level the density of states, per eV and atom and averaged over about 0.1 eV, is highest (1.11) at the lower end of that range. Within 1.5 eV of the Fermi level it is lowest (0.16) at +0.65 eV.", "The remaining notes are on the crystal's structure and ground state.", "The magnetic order is undecided, since the lowest states are too close to rank with confidence. DFT often gives a metal weak moments that the real one lacks, so this one's may not be real."]}, "run_times": {"this_property": ["Our DFT code, r²SCAN single point with density of states (8 atoms, 400 k-points, 2,268-point k-mesh for the density of states, spin-polarised): 33 s on 16 vCPUs (Intel Xeon)."]}}